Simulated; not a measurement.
{"material": "amorphous Ga₀.₇Si₀.₃O₁.₆₅ on GaN", "family": "amorphous insulators on GaN and silicon carbide", "design": {"channel": "GaN", "host": "Ga", "guest": "Si", "share": 0.3, "nitrogen": 0}, "what": "one cell of amorphous Ga₀.₇Si₀.₃O₁.₆₅", "formula": "Ga32O76Si14", "method": "Quenched from the melt with the learned potential PET-MAD, which also gave the vibrations, and relaxed with its cell in r²SCAN (our DFT code). The gap with vibrations is from one snapshot, so its difference from the gap at rest is noisy. A gap is at Γ. It passes over one filled level for every 20 anions, and up to as many empty ones that are spread over fewer than ten atoms. The optical permittivity is from r²SCAN in VASP.", "check_against_measurements": {"summary": "Barriers for holes were compared with 18 photoemission values from three groups, mostly of simple oxides on GaN. A change of insulator within one group's values was 0.63 eV off, against 1.03 eV for predicting no change, but among the metal oxides alone it was hardly better than predicting no change. Barriers for electrons failed the same check (1.6 eV off, no better than no change), and oxynitrides, the interface's own dipole and the other properties are unchecked.", "properties": {"barrier for holes": {"bar": "missed, with an error in a change of 0.63 eV, where 0.5 was allowed and predicting no change gives 1.03", "least_change_taken_as_resolved": "0.65 eV"}}, "failed": {"barrier for electrons": "an error in a change of 1.63 eV, against a bar of 0.50 and 1.60 for predicting no change"}}, "known_limit": "Against 12 measured cases on GaN and SiC, ten of this method's conduction edges were within about 0.8 eV, as often high as low. MgO's was about 3 eV too low, and that of an oxide of Al and Ti 1.5 eV too high. So a change in the barrier for electrons between insulators was no better than predicting none.", "caveats": ["By our own rule, a cell is partly crystallised if its cations' strongest Bragg peak is over half a perfect crystal's. Glassy ones have 0.15 to 0.4 of it, and some lie between.", "The hybrid's gaps of these glasses can miss those of real films by about 2 eV either way. Silica's is 9.9 eV against a measured 8.9 (Afanas'ev and Stesmans, 2000), and MgO's barriers on GaN are 2.3 eV for holes and 0.1 for electrons, against a measured 1.2 and 2.8 (Supardan and colleagues, 2019)."], "quench_ps": 14.7, "partly_crystallised": false, "density_g_cm3": 3.806, "optical_permittivity_zz": 2.835, "gap_ev": {"r2scan": 3.032, "hse06": 4.22, "dielectric_dependent_pbe0": 6.024, "dielectric_dependent_pbe0_with_vibrations": 5.632}, "cations": {"Ga": {"anions_around": 4.25, "median_bond_angstrom": 1.878}, "Si": {"anions_around": 4.0, "median_bond_angstrom": 1.628}}, "largest_force_left_ev_angstrom": 0.06, "structure_from_learned_potential": {"lattice_angstrom": [[12.047, 0.0, 0.0], [0.0, 12.047, 0.0], [0.0, 0.0, 12.047]], "sites_fractional": [["O", 0.1917, 0.8351, 0.4567], ["O", 0.9373, 0.3719, 0.9449], ["O", 0.3298, 0.6653, 0.5257], ["Si", 0.1636, 0.2105, 0.7519], ["Si", 0.2319, 0.8073, 0.0098], ["Ga", 0.0464, 0.9892, 0.0461], ["Ga", 0.8519, 0.6071, 0.1306], ["O", 0.2535, 0.3117, 0.7228], ["O", 0.4326, 0.998, 0.2061], ["O", 0.9705, 0.0423, 0.9285], ["Ga", 0.723, 0.0945, 0.0259], ["Ga", 0.5726, 0.0291, 0.1815], ["Si", 0.2054, 0.9635, 0.4144], ["Si", 0.8367, 0.7126, 0.3651], ["O", 0.0546, 0.4488, 0.3277], ["O", 0.4233, 0.1556, 0.642], ["Ga", 0.2385, 0.7749, 0.5883], ["O", 0.334, 0.1259, 0.9996], ["Ga", 0.2795, 0.4637, 0.7682], ["O", 0.219, 0.3321, 0.0815], ["O", 0.3325, 0.4676, 0.9111], ["Ga", 0.6903, 0.4951, 0.332], ["Ga", 0.47, 0.4661, 0.9911], ["O", 0.9053, 0.8414, 0.8777], ["Ga", 0.8932, 0.6991, 0.8636], ["Ga", 0.4644, 0.1866, 0.9803], ["Ga", 0.0658, 0.5772, 0.4106], ["Si", 0.5711, 0.1477, 0.3709], ["O", 0.5099, 0.3246, 0.044], ["O", 0.7297, 0.9834, 0.5291], ["O", 0.8383, 0.0861, 0.3624], ["O", 0.6018, 0.5491, 0.4493], ["Ga", 0.9094, 0.1546, 0.7037], ["O", 0.7563, 0.0031, 0.9155], ["O", 0.1194, 0.7149, 0.6514], ["O", 0.0534, 0.5205, 0.5673], ["O", 0.4716, 0.7854, 0.7748], ["Ga", 0.1163, 0.648, 0.1678], ["O", 0.211, 0.6763, 0.0447], ["O", 0.2288, 0.9608, 0.2808], ["O", 0.793, 0.3933, 0.3615], ["O", 0.5247, 0.8966, 0.595], ["Ga", 0.5983, 0.9112, 0.4634], ["Ga", 0.0002, 0.3705, 0.6034], ["Ga", 0.7205, 0.9778, 0.6868], ["Ga", 0.3672, 0.3052, 0.6141], ["O", 0.3796, 0.8026, 0.297], ["Si", 0.877, 0.9698, 0.8693], ["O", 0.6871, 0.8374, 0.7286], ["O", 0.7444, 0.2442, 0.0726], ["O", 0.9737, 0.6859, 0.1492], ["O", 0.2943, 0.8293, 0.8905], ["O", 0.5792, 0.5587, 0.9663], ["O", 0.5918, 0.013, 0.3531], ["Ga", 0.87, 0.3368, 0.0728], ["O", 0.1749, 0.6435, 0.3168], ["Ga", 0.6197, 0.3044, 0.1498], ["Ga", 0.032, 0.1498, 0.2095], ["Si", 0.0662, 0.6001, 0.6885], ["O", 0.6237, 0.0854, 0.7187], ["O", 0.7753, 0.6227, 0.2719], ["O", 0.445, 0.1698, 0.3942], ["O", 0.0999, 0.0463, 0.439], ["O", 0.3116, 0.8619, 0.0999], ["O", 0.1104, 0.861, 0.0158], ["Ga", 0.3107, 0.6964, 0.3716], ["O", 0.1191, 0.1154, 0.0911], ["O", 0.9608, 0.6778, 0.3918], ["O", 0.9508, 0.6248, 0.7525], ["O", 0.7866, 0.4671, 0.1026], ["O", 0.7233, 0.0005, 0.1554], ["O", 0.3839, 0.5173, 0.1105], ["Si", 0.7744, 0.1058, 0.478], ["O", 0.591, 0.7716, 0.4112], ["O", 0.7461, 0.4194, 0.8506], ["O", 0.9968, 0.2948, 0.4711], ["Ga", 0.4212, 0.5274, 0.5141], ["Ga", 0.9328, 0.3552, 0.34], ["O", 0.3855, 0.4662, 0.6598], ["O", 0.8136, 0.6382, 0.9758], ["Ga", 0.8342, 0.9731, 0.2606], ["O", 0.584, 0.6816, 0.6144], ["O", 0.6636, 0.1847, 0.4595], ["O", 0.8427, 0.2244, 0.8153], ["O", 0.9156, 0.4065, 0.7171], ["O", 0.4344, 0.3721, 0.4883], ["Ga", 0.2467, 0.4837, 0.0396], ["Ga", 0.1625, 0.3723, 0.2256], ["O", 0.9458, 0.2838, 0.1972], ["Si", 0.3737, 0.8761, 0.7941], ["Ga", 0.3145, 0.0386, 0.6234], ["Ga", 0.2094, 0.2023, 0.0045], ["Ga", 0.1161, 0.1955, 0.4503], ["O", 0.961, 0.0153, 0.1817], ["O", 0.87, 0.0054, 0.7344], ["O", 0.1303, 0.5, 0.1352], ["Si", 0.4997, 0.1132, 0.7515], ["Ga", 0.719, 0.5154, 0.9582], ["O", 0.1457, 0.5264, 0.7674], ["O", 0.2463, 0.257, 0.503], ["Ga", 0.4269, 0.4739, 0.2477], ["O", 0.4923, 0.2152, 0.8353], ["O", 0.8482, 0.164, 0.5697], ["O", 0.5965, 0.1851, 0.2422], ["O", 0.5708, 0.0931, 0.0374], ["O", 0.7707, 0.6836, 0.481], ["Ga", 0.3506, 0.2815, 0.3928], ["Si", 0.5675, 0.8, 0.6806], ["O", 0.3001, 0.885, 0.6778], ["O", 0.5797, 0.4279, 0.2412], ["O", 0.313, 0.3709, 0.2794], ["Si", 0.3401, 0.9061, 0.2223], ["O", 0.822, 0.8358, 0.3188], ["O", 0.1291, 0.2308, 0.2968], ["Si", 0.6366, 0.6738, 0.4895], ["Si", 0.863, 0.3562, 0.8309], ["O", 0.05, 0.2298, 0.6728], ["O", 0.2073, 0.0925, 0.7117], ["O", 0.4271, 0.0018, 0.7949], ["O", 0.4011, 0.5673, 0.3619], ["O", 0.1318, 0.2253, 0.8777], ["O", 0.312, 0.0131, 0.4787]]}, "structure_after_r2scan": {"lattice_angstrom": [[11.875, 0.239, 0.077], [0.239, 11.76, 0.35], [0.077, 0.35, 12.013]], "sites_fractional": [["O", 0.193, 0.831, 0.4601], ["O", 0.9346, 0.3746, 0.9389], ["O", 0.3423, 0.6593, 0.5191], ["Si", 0.1571, 0.1956, 0.7577], ["Si", 0.2345, 0.8222, 0.0042], ["Ga", 0.0361, 0.9984, 0.0583], ["Ga", 0.8473, 0.6232, 0.1159], ["O", 0.2524, 0.2943, 0.7342], ["O", 0.4377, 0.0026, 0.1925], ["O", 0.9137, 0.0476, 0.9737], ["Ga", 0.7414, 0.0943, 0.0161], ["Ga", 0.5806, 0.034, 0.178], ["Si", 0.2013, 0.9643, 0.4144], ["Si", 0.8245, 0.7081, 0.3629], ["O", 0.0475, 0.4596, 0.3228], ["O", 0.4256, 0.1442, 0.6381], ["Ga", 0.2561, 0.7683, 0.5906], ["O", 0.3371, 0.1357, 0.9918], ["Ga", 0.2675, 0.4517, 0.7635], ["O", 0.208, 0.3386, 0.0731], ["O", 0.3222, 0.4813, 0.9004], ["Ga", 0.6782, 0.4955, 0.3231], ["Ga", 0.461, 0.482, 0.9793], ["O", 0.9221, 0.8418, 0.8915], ["Ga", 0.8603, 0.7232, 0.8335], ["Ga", 0.4685, 0.1962, 0.9697], ["Ga", 0.062, 0.5854, 0.4046], ["Si", 0.5681, 0.1384, 0.3707], ["O", 0.5083, 0.3348, 0.0321], ["O", 0.7622, 0.9803, 0.5299], ["O", 0.8421, 0.1011, 0.3598], ["O", 0.5926, 0.5331, 0.4593], ["Ga", 0.8956, 0.1614, 0.7073], ["O", 0.7308, 0.9846, 0.9111], ["O", 0.1445, 0.7059, 0.6693], ["O", 0.0495, 0.5336, 0.5612], ["O", 0.5047, 0.772, 0.7894], ["Ga", 0.1049, 0.6606, 0.1633], ["O", 0.1989, 0.6914, 0.0391], ["O", 0.23, 0.9708, 0.281], ["O", 0.7851, 0.394, 0.3653], ["O", 0.5979, 0.8804, 0.6144], ["Ga", 0.6514, 0.8915, 0.4564], ["Ga", 0.9973, 0.3799, 0.6071], ["Ga", 0.7267, 0.9621, 0.6848], ["Ga", 0.3628, 0.2973, 0.6144], ["O", 0.3876, 0.8082, 0.2995], ["Si", 0.8625, 0.9648, 0.882], ["O", 0.7329, 0.7988, 0.7537], ["O", 0.7536, 0.2466, 0.0723], ["O", 0.9603, 0.7099, 0.1446], ["O", 0.3146, 0.8243, 0.8926], ["O", 0.5695, 0.5781, 0.9628], ["O", 0.5997, 0.0024, 0.3547], ["Ga", 0.8755, 0.3411, 0.0748], ["O", 0.1726, 0.6522, 0.309], ["Ga", 0.6194, 0.303, 0.1388], ["Ga", 0.0387, 0.1412, 0.2341], ["Si", 0.0612, 0.6031, 0.6861], ["O", 0.6366, 0.084, 0.7092], ["O", 0.7651, 0.6317, 0.2654], ["O", 0.4376, 0.1568, 0.3868], ["O", 0.0893, 0.0487, 0.4347], ["O", 0.3049, 0.8656, 0.1042], ["O", 0.1224, 0.9008, 0.9865], ["Ga", 0.3104, 0.6975, 0.3655], ["O", 0.1093, 0.1225, 0.1002], ["O", 0.9566, 0.6949, 0.376], ["O", 0.9415, 0.6445, 0.7349], ["O", 0.7895, 0.4773, 0.1022], ["O", 0.7339, 0.9987, 0.1543], ["O", 0.3704, 0.5266, 0.099], ["Si", 0.7793, 0.1141, 0.4793], ["O", 0.5859, 0.7577, 0.4364], ["O", 0.733, 0.4276, 0.8559], ["O", 0.9958, 0.3063, 0.4761], ["Ga", 0.4261, 0.5156, 0.5023], ["Ga", 0.9287, 0.3628, 0.3405], ["O", 0.3748, 0.4546, 0.6524], ["O", 0.8033, 0.6516, 0.9634], ["Ga", 0.8335, 0.9793, 0.2703], ["O", 0.6138, 0.6511, 0.6395], ["O", 0.6546, 0.1777, 0.4615], ["O", 0.8304, 0.2261, 0.8234], ["O", 0.8965, 0.4104, 0.7109], ["O", 0.4331, 0.3591, 0.4823], ["Ga", 0.2333, 0.4956, 0.0303], ["Ga", 0.1529, 0.3752, 0.2192], ["O", 0.953, 0.2884, 0.2037], ["Si", 0.4002, 0.865, 0.7965], ["Ga", 0.3159, 0.0332, 0.6246], ["Ga", 0.2034, 0.2037, 0.0062], ["Ga", 0.1122, 0.198, 0.461], ["O", 0.9743, 0.0009, 0.2077], ["O", 0.8714, 0.0068, 0.7457], ["O", 0.1137, 0.5109, 0.1269], ["Si", 0.5102, 0.1083, 0.747], ["Ga", 0.712, 0.5278, 0.9591], ["O", 0.1214, 0.4982, 0.7605], ["O", 0.243, 0.255, 0.5103], ["Ga", 0.4183, 0.4743, 0.2349], ["O", 0.4969, 0.2159, 0.8211], ["O", 0.8443, 0.1782, 0.569], ["O", 0.5978, 0.1852, 0.2427], ["O", 0.5844, 0.1121, 0.0368], ["O", 0.7741, 0.6515, 0.4803], ["Ga", 0.3437, 0.2764, 0.3908], ["Si", 0.6091, 0.7696, 0.7021], ["O", 0.3335, 0.8719, 0.6744], ["O", 0.5755, 0.4309, 0.2292], ["O", 0.3053, 0.3725, 0.2736], ["Si", 0.3431, 0.9138, 0.2196], ["O", 0.7864, 0.8447, 0.3485], ["O", 0.1356, 0.2321, 0.3051], ["Si", 0.6397, 0.6494, 0.5059], ["Si", 0.8518, 0.3612, 0.8324], ["O", 0.0445, 0.2288, 0.6771], ["O", 0.2034, 0.0763, 0.7145], ["O", 0.4478, 0.9922, 0.7993], ["O", 0.4003, 0.5643, 0.3493], ["O", 0.1164, 0.1967, 0.8828], ["O", 0.3029, 0.0131, 0.4815]]}, "run_times": ["r²SCAN and HSE06 on the channel's crystal in our DFT code (4 atoms): 11 s on 16 vCPUs (Intel Xeon).", "melt, quench and vibrations of the glass with PET-MAD, 6 runs (122 atoms): 1,129 to 1,487 s each on 4 vCPUs (Intel Xeon).", "r²SCAN relaxation of the glass in our DFT code, 6 runs (122 atoms): 143 to 1,063 s each on 16 vCPUs (AMD EPYC, Intel Xeon).", "levels of the glass in our DFT code, once with HSE06 and twice with dielectric-dependent PBE0, 6 runs (122 atoms): 358 to 1,308 s each on 16 vCPUs (AMD EPYC, Intel Xeon).", "melt and quench of the insulator on the channel with PET-MAD, 10 runs (304 atoms): 1,395 to 2,077 s each on 16 vCPUs (AMD EPYC).", "r²SCAN relaxation of the stack in our DFT code, 10 runs (394 atoms): 307 to 1,203 s each on 16 vCPUs (AMD EPYC, Intel Xeon)."]}